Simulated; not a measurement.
{"formula": "CrNi5Ir6", "space_group": "C2/m", "property": "electric field gradients and quadrupole couplings", "method": {"name": "r²SCAN", "program": "our DFT code", "known_error": "These runs use our DFT code's usual PAW data, as the ground state did."}, "notes": ["The gradients are for atoms at rest. Vzz is the tensor's principal value of largest size. A coupling is the size of eQVzz/h, for the isotope's tabulated quadrupole moment Q (Stone, IAEA, INDC(NDS)-0833, 2021). A site's number counts its element's sites in the structure's order.", "Spin–orbit coupling is left out, which can move the gradients at and beside Ir. In our tests it moved some heavy elements' by next to nothing, and Bi's in Bi₂Se₃ by over half.", "The gradients are those of the magnetic state, whose order, uneven filling of the orbitals or slight distortion can give a site a gradient or an asymmetry that the structure's symmetry forbids. Where it makes a site's atoms differ, the largest is given. An NQR line leaves out the hyperfine field of that order, which would split it.", "The remaining notes are on the crystal's structure and ground state.", "r²SCAN puts the magnetic metals Cr, Fe and Co too low in energy beside many of their compounds, so one that has been made can seem unstable, most of all where that element is among its competing phases.", "r²SCAN can give a metal moments that are too large, or that the real one lacks, and can choose the wrong order."], "caution": "Some of these results are doubtful; see the notes after them.", "structure": {"cell": {"a": 12.795, "b": 5.326, "c": 4.441, "beta": 93.02}, "sites": [["Cr", "2a", 0, 0, 0], ["Ni", "2b", 0, 0.5, 0], ["Ni", "4i", 0.1629, 0, 0.6687], ["Ni", "4i", 0.3338, 0, 0.3326], ["Ir", "4h", 0, 0.2521, 0.5], ["Ir", "8j", 0.1673, 0.2507, 0.1675]], "relaxed_in": "r²SCAN", "starting_structure": "a calculated one from the Alexandria database"}, "values": {"sites": {"Cr": {"Vzz_1e21_V_per_m2": -2.89, "asymmetry": 0.68, "isotope": "53Cr", "quadrupole_coupling_size_MHz": 10.5, "highest_NQR_line_MHz": 5.64}, "Ni1": {"Vzz_1e21_V_per_m2": -2.63, "asymmetry": 0.8, "isotope": "61Ni", "quadrupole_coupling_size_MHz": 10.3, "highest_NQR_line_MHz": 5.67}, "Ni2": {"Vzz_1e21_V_per_m2": -1.66, "asymmetry": 0.93, "isotope": "61Ni", "quadrupole_coupling_size_MHz": 6.52, "highest_NQR_line_MHz": 3.7}, "Ni3": {"Vzz_1e21_V_per_m2": 1.31, "asymmetry": 0.27, "isotope": "61Ni", "quadrupole_coupling_size_MHz": 5.14, "highest_NQR_line_MHz": 2.6}, "Ir1": {"Vzz_1e21_V_per_m2": 8.36, "asymmetry": 0.17, "Vzz_axis": "at 39° to its shortest bond (to Ni)", "isotope": "191Ir", "quadrupole_coupling_size_MHz": 165, "highest_NQR_line_MHz": 82.9}, "Ir2": {"Vzz_1e21_V_per_m2": 7.89, "asymmetry": 0.25, "Vzz_axis": "at 42° to its shortest bond (to Ni)", "isotope": "191Ir", "quadrupole_coupling_size_MHz": 156, "highest_NQR_line_MHz": 78.6}}}, "ground_state": {"method": "r²SCAN", "program": "our DFT code", "energy_above_hull_meV_per_atom": 92, "magnetic_order": "ferrimagnetic", "kind_of_order_is_decided_in_this_method": false}, "notes_on_the_results": {"notes": ["By Löwdin's projections in our DFT code, Ir1's d orbitals hold 7.97 electrons, and dxy + dx²−y² − (dxz + dyz)/2 − dz² is −0.09, with z along the axis of Vzz; Ir2's d orbitals hold 7.98 electrons, and dxy + dx²−y² − (dxz + dyz)/2 − dz² is −0.10, with z along the axis of Vzz. These counts move charge from anions to cations, so they compare only between sites with like neighbours, and to about 0.03 electron. A positive imbalance makes Vzz more positive, but uneven p orbitals, which aren't counted, often outweigh it.", "The gradient at Ir1 and Ir2 is less sure than the known error says.", "The gradient at Ni1, Ni2 and Ni3 is less sure than the known error says. In our repeats of gradients over 0.3 × 10²¹ V/m² that passed our other checks, our DFT code's and VASP's sizes differed by over a quarter at 17 of 48 sites of Ni, against 4% of the sites of most other elements.", "At Cr, Ni1, Ni2 and Ni3, a coarser mesh of k-points may change the gradient by up to a quarter, or by 0.04 × 10²¹ V/m² where it is small.", "Where the asymmetry is near 1, Vzz's sign and axis say little.", "The remaining notes are on the crystal's structure and ground state.", "The magnetic order is undecided, since the lowest states are too close to rank with confidence."]}, "run_times": {"this_property": ["Our DFT code, r²SCAN single point with electric field gradients (12 atoms, 1,152 k-points, spin-polarised): 2.1 min on 16 vCPUs (Intel Xeon).", "Our DFT code, r²SCAN single point with electric field gradients on a coarser k-mesh as a check (12 atoms, 576 k-points, spin-polarised): 1.8 min on 16 vCPUs (Intel Xeon).", "Our DFT code, r²SCAN single point (12 atoms, 576 k-points, spin-polarised): 2.9 min on 16 vCPUs (Intel Xeon).", "Together these used 1.8 vCPU-hours."]}}